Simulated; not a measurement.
{"title": "HF breaking the last Sn–Si back bond of (*Si)SnF₃, on Si(100)-(2×1), with one F on each dimer atom (after 2 F₂)", "sort": "cleavage of the last back bond", "process": "chemical etching, by neutral molecules or atoms in a vacuum, with no ions, light or solvent", "equation": "(*Si)SnF₃ + HF(g) → *SiH + SnF₄(g)", "notation": "A star marks an atom that is bound to the rest of the solid, a dot a dangling bond, and (g) one molecule or atom in the gas.", "surface": "Si(100)-(2×1), with one F on each dimer atom. Sn took the place of the reacting Si atom. The surface had already been through (*Si)₂(*SiF)SnF + F₂(g) → (*Si)₂SnF₂ + *SiF₂. Then came (*Si)₂SnF₂ + F₂(g) → (*Si)SnF₃ + *SiF. Each earlier step gave the lowest such product that a search found, whatever its barrier.", "molecules": ["HF, hydrogen fluoride"], "series": [{"series": "A molecule breaks one of a surface atom's bonds (the proton's relay: none; the surface: Si(100)-(2×1), with one F on each dimer atom; the site: 1; the bond: to *Si (a back bond); the atom's end groups: F₃; the atom's bonds to the solid: 1; the earlier steps: 2 × F₂; the reacting element: Sn)", "what_changes": "the etchant", "here": "HF"}, {"series": "A molecule breaks one of a surface atom's bonds (the etchant: HF; the proton's relay: none; the surface: Si(100)-(2×1), with one F on each dimer atom; the site: 1; the bond: to *Si (a back bond); the atom's end groups: F₃; the atom's bonds to the solid: 1; the earlier steps: 2 × F₂)", "what_changes": "the reacting element", "here": "Sn"}, {"series": "A molecule breaks one of a surface atom's bonds (the etchant: HF; the proton's relay: none; the surface: Si(100)-(2×1), with one F on each dimer atom; the site: 1; the atom's end groups at first: F; the reacting element: Sn; the kind of bond: one to the solid; the earlier steps' gas: F₂)", "what_changes": "the number of earlier steps on that atom, and where an atom has unlike bonds the one that breaks", "here": "2, (*Si)SnF₃, bond to *Si (a back bond)"}, {"series": "A molecule breaks one of a surface atom's bonds (the etchant: HX; the proton's relay: none; the surface: Si(100)-(2×1), with one X on each dimer atom; the site: 1; the bond: to *Si (a back bond); the atom's end groups: X₃; the atom's bonds to the solid: 1; the earlier steps: 2 × X₂; the reacting element: Sn)", "what_changes": "the halogen X", "here": "F"}], "method": {"slab": "The slab was cut from the bulk crystal, with 7 atomic layers and an H-capped back. The lowest 2 layers and their H are held. For this record DFT relaxed all but the 32 held atoms of the slab's 84 (SnSi₅₅H₁₆F₁₂), in a periodic cell of 10.87 by 10.87 Å at 90° (1.18 nm²) that is 25 Å high. The cell's sides and the held atoms' places were set beforehand, with our DFT code, another plane-wave PAW code.", "dft": "Plane-wave PAW DFT in VASP 6.6.1, with a cutoff of 500 eV, a 2×2 mesh of k-points shifted from Γ by 0.5 and 0.5 of a step, Gaussian smearing of 0.01 eV and a dipole correction. Each gas is one molecule in a box, at the same cutoff. The PAW datasets are VASP's F_GW_new, H_GW, Si and Sn_d, whose projectors are applied in real space on slabs. Structures were converged on r²SCAN+rVV10's own forces, to 0.03 eV/Å unless a doubt says otherwise, by our optimiser, in which a learned potential only chooses the next point. Each energy is then a single point from a fresh start, with its total moment held at a whole number. Where a closed shell on a slab had orbitals that polarise easily, or a narrow gap, a start with opposed moments was tried too, and a triplet if that won, if the gap was narrow or, in r²SCAN+rVV10, if one atom had filled and empty levels close together. A molecule with a small gap was tried at other total moments. Other methods began from r²SCAN+rVV10's moments, and on a slab kept an open shell's total. The lowest state is given, and that search can miss a lower one. The values in HSE06-D3(BJ), rev-vdW-DF2 and RPBE are such single points on r²SCAN+rVV10's structures, and not those methods' own minima or saddles. RPBE has no dispersion term, so can put a state that dispersion binds, as it does a large adsorbed molecule, far too high. Short launches in RPBE start each run, seed its spins, and print the charges of r²SCAN+rVV10's orbitals, which they then hold still. Their energies and forces, of which VASP can warn, aren't used. HSE06's exact exchange is on VASP's coarser grid (PRECFOCK = Fast), which by an estimate puts about 1% of such cases off by 0.02 to 0.05 eV, or over 10% of a small value.", "search": "Paths were searched with the potential PET-MAD (PET-MAD-S 1.6, learned from r²SCAN without spin), with D3(BJ) added. From 1 choice of reacting atoms it relaxed 96 poses with the bonds half made, tried to climb from 2 of them to saddles, and drove the bonds from 10 other starts, and found 4 paths, repeats included. 4 of the lowest paths were then tried in DFT. The record gives one that runs downhill from the gas if there is one, and otherwise the lowest, preferring those without side reactions. Each saddle has a negative curvature in DFT, and was followed down on both sides. A lower path, or another reaction altogether, may exist. Any barrier between the gas and the path's start wasn't searched for in DFT. Beside those counts, a second search from 23 new starts, with another learned potential, offered DFT two further paths. The path that is given came from it. The lowest product was also sought by a second search, from new starts.", "zero_point_terms": "They are harmonic, from the vibrations of 11 atoms at and around the reacting bonds, with all the others held. DFT's are from central differences of 0.03 Å, which soften the turning of an X–H, so that a free H₂'s or HF's reads up to about 200i cm⁻¹. "}, "known_errors": ["Where 17 saddles from the same search were set against experiments, mostly for small molecules on silicon and metals, r²SCAN+rVV10's energy from the gas was off by 0.38 eV on average (70% of their mean size), and too low in 16. Against seven measured activation energies of eliminations from silanes, halodisilanes and germanes in the gas, r²SCAN+rVV10 with zero-point terms was off by 0.18 eV on average (8%), and missed our mark on the changes between like reactions (0.28 eV off, or about 100% of their mean size). On those molecules ωB97M-V (7%) and CCSD(T) (5%) met our marks. The highest step of one atom's removal didn't predict the measured activation energies of eight whole etches of Si and SiO₂, and missed our mark. Three of those, all by halogens or their atoms, had a stage for which no path to a stable product was found, and the other five were off by 0.8 eV on average (about 80%). These checks, and any counts of repeated searches, are from calculations in our DFT code, another code. The quickest 26 of 28 steps that were searched afresh in both codes had the same sort of outcome, though in one a search found only a part of the path. Their r²SCAN+rVV10 barriers and other energies differed by a mean 0.018 eV (under 2%), and by at most 0.05 eV but for two reaction energies (0.13 and 0.28 eV), whose searches probably found different products. The other 2 weren't compared.", "In a random 44 steps with a whole barrier, a harder search from another seed moved that by a mean 0.04 eV (3%), and lowered no highest saddle by over 0.05 eV, but in two it found only a barrier 0.3 or 0.5 eV (5 or 48%) higher. Of eight with a partial or stray path, it lowered one by 1.05 eV (75% of those barriers' mean). Of 11 with no barrier, it gave a saddle in one. ", "Energies are electronic ones, extrapolated to no smearing, with no zero-point, thermal or entropy terms and no spin–orbit coupling. They hold for this slab and coverage, and the slab's size wasn't varied for this case.", "A surface that earlier steps prepared may not be in its lowest form. ", "The earlier steps leave the group in a pit, where its neighbours' new atoms can press on it, and its leaving relieves that strain. "], "reacting_bonds": {"mechanism_searched": "The reacting Sn atom gains F, and the Si atom from which it parts gains H.", "site_and_mechanism": "directly", "bonds_to_form": ["Sn49–F85", "Si48–H86"], "bonds_to_break": ["F85–H86", "Sn49–Si48"]}, "outcome": "One saddle was found on the path.", "values": [{"quantity": "barrier", "definition": "The energy of the saddle less that of the adsorbed complex. The path itself starts 0.38 eV above the latter, and no barrier between those two was calculated.", "eV": {"r²SCAN+rVV10": 1.87, "HSE06-D3(BJ)": 2.06, "rev-vdW-DF2": 1.83, "RPBE": 1.78}, "agreement": "The slab's 3 methods with dispersion span 0.23 eV, or 12% of r²SCAN+rVV10's value.", "zero_point_term_to_add_eV": {"r²SCAN+rVV10": -0.15}}, {"quantity": "saddle's energy from the gas", "definition": "The energy of the saddle less that of the reactants apart. It's negative where the saddle lies below the gas's level.", "eV": {"r²SCAN+rVV10": 1.38, "HSE06-D3(BJ)": 1.72, "rev-vdW-DF2": 1.46, "RPBE": 1.78}, "agreement": "The slab's 3 methods with dispersion agree on the sign, and span 0.34 eV, or 25% of r²SCAN+rVV10's value. RPBE, without dispersion, has the same sign as r²SCAN+rVV10.", "zero_point_term_to_add_eV": {"r²SCAN+rVV10": -0.08}}, {"quantity": "reverse barrier", "definition": "The energy of the saddle less that of the path's end.", "eV": {"r²SCAN+rVV10": 1.19, "HSE06-D3(BJ)": 1.22, "rev-vdW-DF2": 1.05, "RPBE": 1.04}, "agreement": "The slab's 3 methods with dispersion span 0.17 eV, or 14% of r²SCAN+rVV10's value.", "zero_point_term_to_add_eV": {"r²SCAN+rVV10": -0.11}}, {"quantity": "adsorption energy", "definition": "The energy of the adsorbed complex less that of the reactants apart. It's negative where the gas binds, before it reacts. Only places near the reacting sites were searched.", "eV": {"r²SCAN+rVV10": -0.49, "HSE06-D3(BJ)": -0.34, "rev-vdW-DF2": -0.37, "RPBE": 0.0}, "agreement": "The slab's 3 methods with dispersion agree on the sign, and span 0.15 eV, or 31% of r²SCAN+rVV10's value.", "zero_point_term_to_add_eV": {"r²SCAN+rVV10": 0.08}}, {"quantity": "reaction energy", "definition": "The energy of the products apart less that of the reactants apart. It's negative where the step releases energy. The surface after was relaxed from this path's end, and may not be in its lowest form.", "eV": {"r²SCAN+rVV10": 0.77, "HSE06-D3(BJ)": 0.78, "rev-vdW-DF2": 0.71, "RPBE": -0.33}, "agreement": "The slab's 3 methods with dispersion agree on the sign, and span 0.07 eV, or 9% of r²SCAN+rVV10's value. RPBE, without dispersion, has the opposite sign to r²SCAN+rVV10.", "zero_point_term_to_add_eV": {"r²SCAN+rVV10": -0.01}}, {"quantity": "reaction energy before anything leaves", "definition": "The energy of the path's end less that of the reactants apart.", "eV": {"r²SCAN+rVV10": 0.2, "HSE06-D3(BJ)": 0.5, "rev-vdW-DF2": 0.41, "RPBE": 0.74}, "agreement": "The slab's 3 methods with dispersion agree on the sign, and span 0.30 eV, or 150% of r²SCAN+rVV10's value. RPBE, without dispersion, has the same sign as r²SCAN+rVV10.", "zero_point_term_to_add_eV": {"r²SCAN+rVV10": 0.03}}, {"quantity": "desorption energy of what leaves", "definition": "The energy of the products apart less that of the path's end. It includes the surface's relaxation afterwards, and no barrier to it was searched for.", "eV": {"r²SCAN+rVV10": 0.57, "HSE06-D3(BJ)": 0.27, "rev-vdW-DF2": 0.3, "RPBE": -1.07}, "agreement": "The slab's 3 methods with dispersion agree on the sign, and span 0.30 eV, or 53% of r²SCAN+rVV10's value. RPBE, without dispersion, has the opposite sign to r²SCAN+rVV10.", "zero_point_term_to_add_eV": {"r²SCAN+rVV10": -0.04}}], "rate_constants": {"about": "log₁₀ of rates in s⁻¹ over one saddle at one site, by harmonic transition-state theory. Each takes its method's energies, and r²SCAN+rVV10's quantum vibrations of the atoms that the zero-point terms cover, with those under 50 cm⁻¹ raised to that. The spread is that of the methods with dispersion. It isn't the whole error, since tunnelling, other paths, anharmonic motion and the other atoms' entropy are left out. None is given where a barrier is too low for the theory, or from a molecule that the method binds by under 3kT. They haven't been checked against measurements, and aren't rates of growth or etching.", "tables": [{"of": "From the gas over the saddle. It's for a free site and an ideal gas at 1 Torr, and holds while adsorbed molecules mostly desorb again. None is given where they would mostly fill the site.", "rates": [{"celsius": 25, "log10_per_second": {"r²SCAN+rVV10": -19.3, "HSE06-D3(BJ)": -25.0, "rev-vdW-DF2": -20.6, "RPBE": -26.0}, "spread_in_decades": 5.7}, {"celsius": 250, "log10_per_second": {"r²SCAN+rVV10": -9.9, "HSE06-D3(BJ)": -13.2, "rev-vdW-DF2": -10.6, "RPBE": -13.7}, "spread_in_decades": 3.3}, {"celsius": 600, "log10_per_second": {"r²SCAN+rVV10": -4.8, "HSE06-D3(BJ)": -6.7, "rev-vdW-DF2": -5.2, "RPBE": -7.1}, "spread_in_decades": 1.9}]}, {"of": "From the adsorbed complex over the saddle. The molecule can desorb instead, so this doesn't rank gases by how readily they react.", "rates": [{"celsius": 25, "log10_per_second": {"r²SCAN+rVV10": -16.9, "HSE06-D3(BJ)": -20.2, "rev-vdW-DF2": -16.2, "RPBE": null}, "spread_in_decades": 4.0}, {"celsius": 250, "log10_per_second": {"r²SCAN+rVV10": -4.3, "HSE06-D3(BJ)": -6.2, "rev-vdW-DF2": -4.0, "RPBE": null}, "spread_in_decades": 2.2}, {"celsius": 600, "log10_per_second": {"r²SCAN+rVV10": 2.4, "HSE06-D3(BJ)": 1.3, "rev-vdW-DF2": 2.6, "RPBE": null}, "spread_in_decades": 1.3}]}, {"of": "Backwards from the path's end over the saddle. The molecule can desorb instead, so this doesn't rank gases by how readily they react.", "rates": [{"celsius": 25, "log10_per_second": {"r²SCAN+rVV10": -5.8, "HSE06-D3(BJ)": -6.5, "rev-vdW-DF2": -3.5, "RPBE": null}, "spread_in_decades": 3.0}, {"celsius": 250, "log10_per_second": {"r²SCAN+rVV10": 2.2, "HSE06-D3(BJ)": 1.8, "rev-vdW-DF2": 3.5, "RPBE": null}, "spread_in_decades": 1.7}, {"celsius": 600, "log10_per_second": {"r²SCAN+rVV10": 6.5, "HSE06-D3(BJ)": 6.3, "rev-vdW-DF2": 7.3, "RPBE": null}, "spread_in_decades": 1.0}]}]}, "notes": ["A separate search over sites and conformers found no product of this equation alone that lies more than 0.05 eV below this path's."], "states": {"about": "All of these are r²SCAN+rVV10's, unless a key names another method. An atom's number is its place in the cell, and a bonded neighbour is any atom within about 1.3 times the sum of the covalent radii, which at a saddle can be a mere contact. Energies count from the surface before the step, with any arriving gas far away. An imaginary wavenumber is from DFT's curvature along a direction that the optimiser's model gave, so its size is roughly a lower limit. Stiff vibrations are the harmonic ones above 1300 cm⁻¹, of the atoms around the reacting bonds alone. A slab's gap and edges are those of the whole thin slab at its k-points, surface states and underside included, so they aren't the material's own. Those points omit Γ, so they can overstate even the slab's gap, and serve only to compare states. Where a molecule has no bound empty level, its LUMO is a state of its box. The dipole is the whole cell's, and is positive where its positive end is on top. Bader's charges are left out where their basins were doubtful, and on a slab with covalent bonds between like atoms, where their signs can mislead. Hirshfeld's are on another scale, and are usually several times smaller. ", "in_order": [{"state": "the surface before the step", "is": "a minimum", "lengths_Å": {"Sn49–Si48": 2.57}, "bonded_neighbours_Å": {"Si48": "Si56 2.34, Si36 2.34, Si33 2.36, Sn49 2.57", "Sn49": "F73 1.90, F83 1.95, F81 1.97, F84 2.42, Si48 2.57"}, "hirshfeld_charges_e": {"Si48": 0.0, "Sn49": 0.63}, "gap_eV": {"r²SCAN+rVV10": 1.63, "HSE06-D3(BJ)": 2.09}, "band_edges_from_the_vacuum_eV": {"r²SCAN+rVV10": {"highest_filled": -7.17, "lowest_empty": -5.54}, "HSE06-D3(BJ)": {"highest_filled": -7.54, "lowest_empty": -5.46}}, "dipole_e_Å": -1.26}, {"state": "the arriving gas", "is": "a molecule of HF", "lengths_Å": {"F85–H86": 0.92}, "stiff_vibrations_per_cm": [4055], "bonded_neighbours_Å": {"F85": "H86 0.92", "H86": "F85 0.92"}, "hirshfeld_charges_e": {"F85": -0.22, "H86": 0.22}, "homo_lumo_gap_eV": {"r²SCAN+rVV10": 9.72, "HSE06-D3(BJ)": 10.73}}, {"state": "the adsorbed complex", "is": "a minimum off the path, the lowest that was found with the gas whole, which may lie at another site", "energy_eV": -0.49, "lengths_Å": {"F85–H86": 0.95, "H86–F73": 1.63, "H86–Sn49": 2.76}, "stiff_vibrations_per_cm": [3495], "bonded_neighbours_Å": {"Sn49": "F83 1.94, F73 1.94, F81 1.95, F84 2.42, Si48 2.57", "F73": "Sn49 1.94", "F85": "H86 0.95", "H86": "F85 0.95"}, "hirshfeld_charges_e": {"Sn49": 0.63, "F73": -0.21, "F85": -0.18, "H86": 0.15}, "gap_eV": {"r²SCAN+rVV10": 1.61, "HSE06-D3(BJ)": 2.07}, "dipole_e_Å": -1.16}, {"state": "the path's start", "is": "a minimum", "energy_eV": -0.11, "lengths_Å": {"Sn49–F85": 2.57, "Si48–H86": 4.43, "F85–H86": 0.95, "Sn49–Si48": 2.61}}, {"state": "the saddle", "is": "a saddle", "energy_eV": 1.38, "lengths_Å": {"Sn49–F85": 2.17, "Si48–H86": 1.77, "F85–H86": 1.28, "Sn49–Si48": 2.84}, "angles_deg": {"H86–F85–Sn49": 68, "Si48–Sn49–F85": 73, "F85–H86–Si48": 171, "Sn49–Si48–H86": 46}, "imaginary_wavenumber_per_cm": 1052, "bonded_neighbours_Å": {"Si48": "H86 1.77, Si56 2.37, Si33 2.37, Si36 2.37, Sn49 2.84", "Sn49": "F81 1.89, F83 1.90, F73 1.95, F85 2.17, F84 2.46, H86 2.07, Si48 2.84", "F85": "Sn49 2.17", "H86": "Si48 1.77, Sn49 2.07"}, "hirshfeld_charges_e": {"Si48": 0.0, "Sn49": 0.74, "F85": -0.16, "H86": 0.02}, "gap_eV": {"r²SCAN+rVV10": 1.6, "HSE06-D3(BJ)": 2.06}, "dipole_e_Å": -1.28}, {"state": "the path's end", "is": "a minimum", "energy_eV": 0.2, "lengths_Å": {"Sn49–F85": 1.95, "Si48–H86": 1.5, "F85–H86": 2.54, "Sn49–Si48": 3.27}, "stiff_vibrations_per_cm": [2166], "bonded_neighbours_Å": {"Si48": "H86 1.50, Si33 2.33, Si36 2.35, Si56 2.35", "Sn49": "F81 1.89, F73 1.92, F83 1.92, F85 1.95, F84 2.35, H86 2.09", "F85": "Sn49 1.95", "H86": "Si48 1.50, Sn49 2.09"}, "hirshfeld_charges_e": {"Si48": 0.06, "Sn49": 0.82, "F85": -0.22, "H86": -0.09}, "gap_eV": {"r²SCAN+rVV10": 1.6, "HSE06-D3(BJ)": 2.07}, "dipole_e_Å": -1.19, "other_bonds_since_the_reactants": "Sn49–H86 formed"}, {"state": "the surface after the step", "is": "a minimum", "lengths_Å": {"Si48–H86": 1.48}, "stiff_vibrations_per_cm": [2277], "bonded_neighbours_Å": {"Si48": "H86 1.48, Si56 2.33, Si36 2.34, Si33 2.35", "H86": "Si48 1.48"}, "hirshfeld_charges_e": {"Si48": 0.05, "H86": -0.06}, "gap_eV": {"r²SCAN+rVV10": 1.63, "HSE06-D3(BJ)": 2.09}, "band_edges_from_the_vacuum_eV": {"r²SCAN+rVV10": {"highest_filled": -6.77, "lowest_empty": -5.14}, "HSE06-D3(BJ)": {"highest_filled": -7.14, "lowest_empty": -5.05}}, "dipole_e_Å": -0.99}, {"state": "the leaving gas", "is": "a molecule of SnF₄", "lengths_Å": {"Sn49–F85": 1.89}, "bonded_neighbours_Å": {"Sn49": "F81 1.89, F73 1.89, F85 1.89, F83 1.89", "F85": "Sn49 1.89"}, "hirshfeld_charges_e": {"Sn49": 0.98, "F85": -0.25}, "homo_lumo_gap_eV": {"r²SCAN+rVV10": 6.32, "HSE06-D3(BJ)": 7.86}}]}, "structures": {"about": "Positions in Å of the reacting groups and the atoms that hold them, with the vacuum along +z. The minima and saddles are r²SCAN+rVV10's. The slab is periodic in its plane, so two bonded atoms may be printed a cell apart.", "the path's start": "Si33 -0.03 5.42 12.48; Si36 2.74 2.78 12.39; Si48 1.22 3.91 13.80; Sn49 1.99 4.69 16.16; Si56 0.31 2.06 14.94; F73 2.26 2.82 16.71; F81 3.25 5.47 17.36; F83 0.36 5.40 16.93; F84 3.58 5.64 14.52; F85 1.96 7.24 15.79; H86 1.29 7.49 16.40", "the saddle": "Si33 -0.11 5.43 12.40; Si36 2.75 2.80 12.38; Si48 1.18 3.96 13.73; Sn49 1.99 4.95 16.27; Si56 0.35 2.10 14.95; F73 2.51 3.08 16.50; F81 3.26 5.87 17.32; F83 0.30 5.15 17.11; F84 3.74 5.49 14.63; F85 1.54 6.68 15.04; H86 1.42 5.58 14.39", "the path's end": "Si33 -0.10 5.44 12.38; Si36 2.74 2.74 12.29; Si48 1.20 3.94 13.59; Sn49 1.92 5.59 16.32; Si56 0.44 2.18 14.97; F73 2.43 3.74 16.47; F81 2.57 6.25 17.96; F83 0.02 5.39 16.15; F84 3.86 5.75 15.00; F85 1.91 7.27 15.33; H86 2.04 4.93 14.35"}, "run_times": ["r²SCAN+rVV10 relaxation in VASP, with the learned potential PET-MAD choosing the steps, 2 runs (80 atoms): 770 to 853 s each on 16 vCPUs (AMD EPYC).", "r²SCAN+rVV10 single point in VASP, after a rough start in RPBE, 19 runs (80 to 86 atoms): 199 to 598 s each on 32 vCPUs (AMD EPYC, Intel Xeon).", "search for the lowest product with the learned potential PET-MAD and D3(BJ), 3 runs (82 to 86 atoms): 106 to 311 s each on 16 vCPUs (AMD EPYC, Intel Xeon).", "r²SCAN+rVV10 relaxation of a molecule in VASP, with the learned potential PET-MAD choosing the steps, 4 runs (2 to 5 atoms): 106 to 123 s each on 8 vCPUs (AMD EPYC).", "r²SCAN+rVV10 single point of a molecule in VASP, after a rough start in RPBE, 4 runs (2 to 5 atoms): 93 to 146 s each on 8 vCPUs (AMD EPYC, Intel Xeon).", "r²SCAN+rVV10 relaxation in VASP, with the learned potential PET-MAD choosing the steps, 14 runs (81 to 86 atoms): 348 to 1,260 s each on 32 vCPUs (AMD EPYC).", "relaxations with the learned potential PET-MAD and D3(BJ) (84 atoms): 419 s on 8 vCPUs (AMD EPYC).", "search for the step's paths with the learned potential PET-MAD and D3(BJ) (86 atoms): 1,646 s on 16 vCPUs (Intel Xeon).", "starts for a second search with the learned potential PET-MAD and D3(BJ) (86 atoms): 346 s on 8 vCPUs (AMD EPYC).", "searches for saddles and their ends with a learned potential, and not DFT (86 atoms): 71 s on one shared H100.", "single points on a second search's paths with the learned potential PET-MAD and D3(BJ) (86 atoms): 127 s on 4 vCPUs (AMD EPYC).", "r²SCAN+rVV10 search for saddles and their ends in VASP, with the learned potential PET-MAD choosing the steps (86 atoms): 6,834 s on 32 vCPUs (AMD EPYC).", "first guesses at the step's saddles with the learned potential PET-MAD and D3(BJ) (86 atoms): 278 s on 16 vCPUs (AMD EPYC).", "relaxations with a learned potential, and not DFT (81 atoms): 7 s on one shared H100.", "checks of the proposed structures with the learned potential PET-MAD and D3(BJ) (86 atoms): 48 s on 8 vCPUs (AMD EPYC).", "rev-vdW-DF2 single point of a molecule in VASP, after a rough start in RPBE, 2 runs (2 to 5 atoms): 34 to 44 s each on 8 vCPUs (AMD EPYC).", "RPBE single point of a molecule in VASP, after a rough start in RPBE, 2 runs (2 to 5 atoms): 20 to 23 s each on 8 vCPUs (AMD EPYC, Intel Xeon).", "HSE06-D3(BJ) single point of a molecule in VASP, after a rough start in RPBE, 2 runs (2 to 5 atoms): 30 to 36 s each on 8 vCPUs (AMD EPYC, Intel Xeon).", "rev-vdW-DF2 single point in VASP, after a rough start in RPBE, 5 runs (81 to 86 atoms): 152 to 266 s each on 16 vCPUs (AMD EPYC).", "RPBE single point in VASP, after a rough start in RPBE, 5 runs (81 to 86 atoms): 114 to 195 s each on 16 vCPUs (AMD EPYC, Intel Xeon).", "HSE06-D3(BJ) single point in VASP, after a rough start in RPBE, 5 runs (81 to 86 atoms): 655 to 1,444 s each on 32 vCPUs (AMD EPYC, Intel Xeon).", "r²SCAN+rVV10 force constants by finite differences in VASP, 5 runs (81 to 86 atoms): 3,770 to 6,657 s each on 32 vCPUs (AMD EPYC).", "r²SCAN+rVV10 force constants by finite differences in VASP, 2 runs (2 to 5 atoms): 263 to 1,328 s each on 8 vCPUs (AMD EPYC, Intel Xeon)."]}